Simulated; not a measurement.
{"film": "amorphous In–Ga–Zn oxide (In:Ga:Zn = 5:1:6)", "defect": "one H in an oxygen vacancy", "method": "Plane-wave PAW DFT in VASP 6.6.1, with the potentials In_d, Ga_d_GW, Zn, O and H, at 450 eV, in a periodic amorphous cell of about 72 metal atoms, made self-consistent at the one k-point (¼, ¼, ¼). Each run begins with a rough one in PBEsol, which in a charged cell gives a BRMIX warning, as it starts from neutral atoms. Every run is a single point at a structure that r²SCAN relaxed in our DFT code, in a cell that a learned potential had quenched. A defect's structure is a minimum from a search about one site. It needn't be the lowest there, nor its charge the stable one. The cell has one defect for about 100 O, and a uniform background cancels any charge. Its O are matched to the perfect film's by the least movement, which also names any vacant site, and a distance from the defect is from the nearest of that site and its H. r²SCAN and LAK are meta-GGAs, and HSE06 is a screened hybrid. A shift is a core electron's binding energy, as XPS sees it, less its element's mean in the perfect cell. An initial-state shift has no hole, and is that of the depth of r²SCAN's 1s level, for the metals too. A shift with the hole comes from the cost in total energy of taking an electron from one atom's O 1s, In 3d, Ga 2p or Zn 2p shell and out of the cell, while the valence electrons relax, without spin, and the atoms and the other core electrons are held. That cost less the 1s level's depth is set against its mean over eight O, or two atoms of that metal, drawn at random from the perfect cell, and the difference is added to the initial-state shift. A defect's cell is aligned with the perfect one on the levels of the half of the atoms that lie furthest from the defect. The atoms described are any hydroxyl's O, the nearest metal to any H on metal and, where electrons are trapped, the nearby metal or pair of metals whose spheres gain most s electrons in r²SCAN. Beside an H, those must also match the metals that hold the electrons in our DFT code. If that leaves no O or no metal, the most changed one is added, which is that within 4 Å whose 1s level the defect moves most, up or down. In, Ga and Zn count as bonded to O within 2.65, 2.35 and 2.5 Å, and to H within 2.45, 2.2 and 2.25, and H to O within 1.3.", "film's_making": "The film is modelled by 7 cubic, periodic and stoichiometric cells of 162 atoms, with no surface and no hydrogen of their own. A learned potential cooled each from a melt, at 10 K/ps from 1,900 to 700 K, at no pressure. 1 more of this film's cells was dropped for beginning to crystallise. r²SCAN relaxed the cells to zero pressure, though a cube keeps a shear stress of about 1 GPa, and aged them: it put a vacancy (neutral, and +2) or a proton at each O, or a hydride beside each metal atom, relaxed, undid that and relaxed again, and kept any form that was over 0.04 eV lower with no O–O or metal–metal bond. A wider search can still find lower ones. A sputtered or ALD film isn't made so, and its structure may differ.", "known_errors": "An initial-state shift can have the wrong sign beside a defect: in our first 450 or so defects, r²SCAN's hole added 0.4 to 1.0 eV at a hydroxyl, and took 0.3 to 1.0 eV from a metal with trapped electrons, 0.2 ± 0.1 from a hydride's metal and 0.1 ± 0.2 from an O beside a vacancy. Beside a charged defect that was alone, with no free carriers, the shifts would be roughly 0.2 eV higher for each positive charge and lower for each negative one, which can be 100% of them, and that isn't added. The few drawn atoms leave the zero of the shifts with a hole unsure by about 0.04 eV, or 8% of a shift of 0.5 eV. In five defects' cells, a cutoff of 600 eV or four k-points moved r²SCAN's shifts by at most 0.01 eV, or 2% of their mean size. Between gases, such shifts were within about 5% of those of PySCF with all electrons, though each metal had only two or three gases. No larger cell was tried, and no second code has repeated a film.", "lab_check": "Against hydroxyls' measured O 1s shifts in eight crystalline hydroxides and oxyhydroxides, r²SCAN's were 14% (0.16 eV) off on average, mostly too small, which passes our bar of 25%. LAK's and HSE06's were 12% off. In amorphous InGaZnO₄, ZnGa₂O₄ and ZnAl₂O₄, seven separations of O 1s from a metal's line, less the same in that metal's own oxide, were 92% (0.23 eV) off in r²SCAN, which misses that bar, though the sources themselves scatter by 0.1 to 0.3 eV. The shifts of metal–metal bonds in GaSe and InSe had the right sign and were 33% too small, but are too few for a test. No shift at a vacancy or a hydride was checked.", "series": "XPS shifts: single H atoms in oxygen vacancies in amorphous In–Ga–Zn oxide (In:Ga:Zn = 5:1:6)", "cell": {"name": "cell 2, site 133, from a later search", "atoms_with_no_defect": "In30 Ga6 Zn36 O90", "side_Å": 12.76, "film's_density_g/cm³": 6.14}, "charge": "−1", "hydrogen_is": "H on metal", "metals_about_the_vacant_site_in_the_perfect_film": "In2Zn2", "atoms_within_4_Å_of_the_defect_or_described_below,_by_their_numbers_in_this_cell,_xyz_in_Å": "the vacant site: -0.60 -0.91 1.26; H 161: 0.00 0.00 0.00; Zn 51: 0.62 1.23 1.02; Zn 40: 0.51 -2.28 1.44; In 7: 1.07 -0.26 -1.46; In 5: -2.40 -1.35 0.91; In 11: -0.83 -0.74 3.16; O 77: -0.49 2.46 -0.10; O 114: 1.06 -2.24 -0.45; O 125: 0.78 0.74 2.86; O 96: 2.23 1.62 0.00; O 94: -0.70 -1.23 -2.42; O 97: -2.35 0.65 2.84; Zn 61: -2.22 1.91 -0.80; O 91: -3.00 0.03 -0.56; O 100: -2.28 -3.20 -0.10; Zn 53: -0.64 -2.83 -1.23; O 157: 2.14 -1.94 2.48; O 122: 1.03 1.64 -2.56; O 106: -1.79 -3.01 3.39; Ga 34: 1.40 2.87 -1.13; O 142: 0.55 -4.09 2.07; O 108: -4.11 -1.59 2.10; Zn 37: 2.48 -0.28 3.32; O 92: -2.13 1.55 -2.76; O 119: 3.01 -0.41 -2.37; O 130: -0.50 -1.06 5.20; In 28: -2.86 -0.48 -2.75", "about_this_form": ["This form is a minimum in r²SCAN, but not in HSE06. Relaxing it in HSE06 in our DFT code led to another structure, with a move of 1.2 Å and a formation energy about 0.1 eV lower. All values here, HSE06's included, are at r²SCAN's structure.", "Its H is bonded as at charge +1, and metals nearby trap the two further electrons. Except in Ga-rich films with no In, such forms nearly always lie over their site's form at +1 in HSE06, even with the Fermi level at the conduction edge."], "atoms": [{"line": "O 1s of atom 122", "is": "the most changed O within 4 Å", "neighbours_(and_how_many_O_each_metal_has)": "Ga at 1.92 Å (5 O), Zn at 2.02 Å (4 O), In at 2.20 Å (4 O), In at 2.21 Å (6 O)", "from_the_defect_Å": 3.21, "in_the_perfect_film": "Ga at 1.94 Å (5 O), Zn at 1.98 Å (4 O), In at 2.21 Å (6 O), In at 2.22 Å (5 O)", "moved_from_there_Å": 0.06, "initial-state_shift_in_r²SCAN_eV": 0.73, "of_which_the_change_from_the_perfect_film_eV": 0.37, "shift_with_the_hole_eV": {"r²SCAN": 0.75, "LAK": 0.76, "HSE06": 0.77}}, {"line": "Zn 2p of atom 51", "is": "the nearest metal to an H on metal", "neighbours": "O at 1.91, 1.95 and 2.00 Å; H at 1.71 Å; nearest metal Ga at 2.82 Å", "from_the_defect_Å": 1.71, "in_the_perfect_film": "O at 1.94, 1.96, 1.97 and 2.02 Å; nearest metal Ga at 2.89 Å", "moved_from_there_Å": 0.59, "initial-state_shift_in_r²SCAN_eV": 0.8, "of_which_the_change_from_the_perfect_film_eV": 0.73, "shift_with_the_hole_eV": {"r²SCAN": 0.49, "LAK": 0.44, "HSE06": 0.48}}, {"line": "In 3d of atom 11", "is": "a metal with a share of the trapped electrons", "neighbours": "O at 2.09, 2.09, 2.20 and 2.47 Å; nearest metal Zn at 2.66 Å", "from_the_defect_Å": 1.92, "in_the_perfect_film": "O at 2.06, 2.07, 2.15, 2.16 and 2.24 Å; nearest metal Zn at 2.92 Å", "moved_from_there_Å": 0.26, "s_electrons_gained_in_r²SCAN": 0.09, "initial-state_shift_in_r²SCAN_eV": 0.6, "of_which_the_change_from_the_perfect_film_eV": 0.28, "shift_with_the_hole_eV": {"r²SCAN": 0.07, "LAK": 0.05, "HSE06": 0.07}}], "other_atoms_within_4_Å": {"columns": "the atom (and its neighbours), its distance from the defect in Å, its initial-state shift in r²SCAN, and the change in that from the perfect film, in eV", "rows": ["Zn 40 (3 O, was 4 O) 1.78 0.90 0.90", "In 7 (4 O and 1 H, was 5 O) 1.83 0.90 0.39", "In 5 (3 O, was 4 O) 1.88 0.60 0.37", "O 77 (InGaZn2) 2.51 0.25 0.11", "O 114 (In2Zn2) 2.52 0.72 0.03", "O 125 (InGaZn2) 2.68 0.71 0.33", "O 96 (GaZn2, was InGaZn) 2.75 -0.20 0.14", "O 94 (In2Zn2) 2.81 0.53 -0.13", "O 97 (In3) 2.82 -0.34 -0.11", "Zn 61 (4 O) 3.03 0.53 0.23", "O 91 (In3Zn) 3.06 0.42 0.06", "O 100 (InZn3, was InZn2) 3.15 0.20 -0.04", "Zn 53 (4 O) 3.15 0.41 0.05", "O 157 (Zn4) 3.17 0.09 0.10", "O 106 (In3Zn) 3.22 -0.10 -0.35", "Ga 34 (5 O) 3.39 0.26 0.14", "O 142 (In2Zn2) 3.48 -0.38 -0.12", "O 108 (In2Zn2) 3.67 0.06 -0.10", "Zn 37 (4 O) 3.76 -0.46 0.22", "O 92 (InZn3) 3.82 -0.08 0.09", "O 119 (In4) 3.85 0.83 0.17", "O 130 (In4) 3.94 0.45 0.02", "In 28 (6 O) 3.99 0.02 0.05"]}, "initial-state_shifts_in_r²SCAN_of_the_cell's_89_O": {"mean_change_from_the_perfect_film_of_the_16_within_4_Å_eV": 0.04, "greatest_eV": {"here": 0.83, "at_the_same_sites_in_the_perfect_film": 0.75}, "number_over_+0.8_eV": {"here": 2, "at_the_same_sites_in_the_perfect_film": 0}}, "rough_addition_to_the_shifts_beside_the_defect_if_it_were_alone,_with_no_background_or_free_carriers,_as_a_point_charge_in_the_film's_calculated_static_permittivity_eV": -0.19, "mean_seconds_for_one_hole_on_16_vCPUs,_with_the_last_two_starting_from_r²SCAN's_orbitals": {"the start in PBEsol": 233, "r²SCAN": 345, "LAK": 404, "HSE06": 2010}, "run_times": ["r²SCAN ground state, with core levels and field gradients, in VASP, 2 runs (162 atoms): 599 to 776 s each on 16 vCPUs (AMD EPYC, Intel Xeon).", "single points with a core hole in r²SCAN, then LAK, then HSE06, in VASP, 3 runs (162 atoms): 2,400 to 3,306 s each on 16 vCPUs (Intel Xeon).", "LAK ground state, with core levels and field gradients, in VASP (162 atoms): 726 s on 16 vCPUs (Intel Xeon).", "HSE06 ground state, with core levels and field gradients, in VASP (162 atoms): 3,458 s on 16 vCPUs (AMD EPYC)."]}